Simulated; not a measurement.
{"formula": "SrHfGe2O7", "space_group": "C2", "property": "electronic permittivity and Born charges", "method": {"name": "HSE06 perturbation theory, with the ions held, on the structure from r²SCAN", "program": "dft", "known_error": "In our tests of HSE06 on 19 crystals without moments, the electronic permittivity was typically 2% from the measured one, and at worst 35% too low."}, "notes": ["The indices and the reflectance, at normal incidence, hold well below the gap and above the vibrations, and the polarisability is by Clausius and Mossotti's relation. A single permittivity is a mean over directions, and the single index and the reflectance follow from the mean electronic permittivity. The principal indices are listed lowest first, and the birefringence is their spread.", "Tensors have x along a and y in the plane of a and b, and a Born tensor is that of the atom at its site's listed position, with a row for each direction of the field. An element's sites are numbered in the structure's order.", "The structure's stability wasn't tested in HSE06.", "The values leave out spin–orbit coupling.", "The remaining notes are on the crystal's structure and ground state.", "The gap in r²SCAN is typically 20 to 30% too narrow, by our tests."], "values": {"electronic_permittivity": 3.22, "refractive_index": 1.79, "principal_refractive_indices": [1.774, 1.79, 1.817], "birefringence": 0.042, "reflectance_below_the_gap": 0.081, "electronic_polarisability_Å3_per_formula_unit": 15.4, "electronic_permittivity_tensor": [[3.27, 0, 0.06], [0, 3.21, 0], [0.06, 0, 3.18]], "born_charges_e": [{"site": "Sr", "mean": 2.51, "tensor": [[2.65, 0, 0.25], [0, 2.61, 0], [0.22, 0, 2.26]]}, {"site": "Hf", "mean": 5.21, "tensor": [[5.44, 0, 0.09], [0, 5.1, 0], [0.22, 0, 5.08]]}, {"site": "Ge", "mean": 3.56, "tensor": [[3.67, -0.26, 0], [-0.34, 3.4, -0.32], [-0.04, -0.15, 3.62]]}, {"site": "O1", "mean": -1.97, "tensor": [[-3.03, 0, 0.41], [0, -1.41, 0], [0.49, 0, -1.48]]}, {"site": "O2", "mean": -2.11, "tensor": [[-1.73, -0.26, -0.72], [-0.22, -2.08, -0.35], [-0.71, -0.44, -2.54]]}, {"site": "O3", "mean": -2.15, "tensor": [[-1.75, 0.57, -0.35], [0.69, -2.72, 1.08], [-0.44, 0.97, -1.98]]}, {"site": "O4", "mean": -2.17, "tensor": [[-2.73, -0.36, 0.7], [-0.32, -1.76, 0.59], [0.73, 0.61, -2.03]]}]}, "structure": {"cell": {"a": 7.2, "b": 8.835, "c": 4.846, "beta": 100.15}, "sites": [["Sr", "2a", 0, 0, 0], ["Hf", "2a", 0, 0.5949, 0], ["Ge", "4c", 0.2165, 0.2713, 0.4275], ["O", "2b", 0, 0.1935, 0.5], ["O", "4c", 0.1224, 0.7771, 0.2628], ["O", "4c", 0.1758, 0.439, 0.235], ["O", "4c", 0.2169, 0.6284, 0.7846]], "relaxed_in": "r²SCAN", "starting_structure": "a calculated one from the Open Quantum Materials Database"}, "ground_state": {"method": "r²SCAN", "program": "dft", "energy_above_hull_meV_per_atom": 10, "magnetic_order": "none"}, "run_times": {"this_property": ["HSE06 single point (11 atoms, 16 k-points): 13 s on 16 vCPUs (AMD EPYC).", "HSE06 DFPT permittivity and Born charges with their ground state (11 atoms, 16 k-points, further k-points of its own for the field's response): 37 s on 16 vCPUs (AMD EPYC).", "Together these used 13 vCPU-minutes."]}}